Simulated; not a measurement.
{"molecule": "Co(C2Me2)(CO)(NO)", "what": "How (2-butyne)(carbonyl)(nitrosyl)cobalt ionises, takes up an electron and breaks into ions, in the gas", "formula": "C5H6CoNO2", "ligands": {"C2Me2": "2-butyne", "CO": "carbonyl", "NO": "nitrosyl"}, "about": "Each species is calculated as one molecule in vacuum, in its lowest form found. Molecules are chosen to fill series, and some have never been made.", "series": ["The ions of Co(CO)(NO)L (L neutral), in the gas", "Ions by the loss of L from Co(CO)(NO)L (L neutral), in the gas", "Ions by the loss of CO from Co(CO)(NO)L (L neutral), in the gas", "Ions by the loss of NO from Co(CO)(NO)L (L neutral), in the gas"], "method": {"program": "PySCF 2.15.1, with density fitting. Our own code converges most of its orbitals, by direct minimisation, moves the atoms, and does some of its sums in a faster order.", "structures": "Relaxed in ωB97X-D3(BJ) and def2-TZVP (def2-SVP on C and H past 12 atoms), with core potentials beyond Kr, and with diffuse s and p functions for an anion. Differences of its forces gave the harmonic vibrations. Hirshfeld's charges and spins rest on spherical, spin-restricted Hartree–Fock atoms in their ground configurations, with fractional fillings.", "search": "A neutral's shapes, conformers and spins were searched with the learned potential OrbMol-v2, and then with DFT. Each ion was relaxed in its likely spins, first in def2-SVP, from the neutral's structure, from forms that the potential proposed and, with up to 8 atoms, from stretched and bent ones. It's the lowest form that any start reached, even if its bonds changed. Other isomers weren't searched for, and may lie lower. Co(C2Me2)(CO)(NO)⁻ also started from a form that a separate search had found.", "energies": "Differences of single points on those structures, with all electrons and scalar relativity (X2C), in x2c-TZVPPall with diffuse s, p and d functions (on H, x2c-TZVPall with a diffuse s). Each electronic state is the lowest found in ωB97X-D3(BJ), and the other methods start from it. Open shells are unrestricted, and so is a singlet where that was found to lower it. The main method is ωB97M-V, whose VV10 term is added after convergence, and B2GP-PLYP is a double hybrid. Each species has the spin that is lowest in ωB97M-V, unless all three other functionals put another lower. PBE0, and r²SCAN more so, tend to spread a hole or an extra electron too widely, which makes such ions too stable. An anion counts only if it holds its electron, in ωB97M-V and at its own structure, since the energy of one that doesn't depends on the basis.", "shared_terms": "Every method's value includes the same spin–orbit shift, from two-component X2C with Boettger's screening, in a split-valence basis, with 30% exact and 70% non-collinear Slater exchange, whose spin part is scaled where a transition metal's spin would otherwise change. In tests that scaling itself lowered a state by up to 0.14 eV (2% of an ionisation energy), and which states had it isn't recorded. The shift can also miss much of a degenerate level's lowering, which matters most in small radicals of heavy metals. Adiabatic values and thresholds are for 0 K, with the same unscaled zero-point energies. Vertical ones have none. An affinity is positive where the anion lies below the neutral.", "neutrals_whose_search_was_refined_in_PBE0-D3(BJ)_in_dft": ["Co(C2Me2)(CO)(NO)", "MeC≡CMe", "CO", "NO"]}, "checks_against_measurements": ["On 24 measured vertical ionisation energies of transition metals' compounds (d⁰ and d¹⁰ halides and oxides, metallocenes and two carbonyls), ωB97M-V is off by a mean of 0.22 eV (2.3%), which passes the limit of 5% that was set beforehand, as do its trends. It had no case like this one, so this counts as unchecked.", "On 23 measured adiabatic ionisation energies of transition metals' compounds (small oxides, carbonyls, Cp compounds and three monofluorides), ωB97M-V is off by a mean of 0.22 eV (2.9%), which passes the limit of 5% that was set beforehand, as do its trends. It had no case like this one, so this counts as unchecked.", "On 36 measured adiabatic electron affinities of transition metals' compounds (mostly oxides and carbonyls, with only two halides), ωB97M-V is off by a mean of 0.20 eV (9.8%), which passes the limit of 12% that was set beforehand, as do its trends. It had no case like this one, so this counts as unchecked.", "On 14 measured vertical detachment energies (two thirds of them of metal halides' closed-shell anions), ωB97M-V is off by a mean of 0.13 eV (2.7%), but that is too few to judge. It gave no value for 1 more. Its mean signed error is -2.0%, and its largest is 0.22 eV. Its differences between related molecules are 17% off, and 5 of the 5 that are clearly not zero have the right sign. The other methods' mean errors are PBE0-D3(BJ) 11.1% on 14, r²SCAN-D4 15.0% on 14, B2GP-PLYP-D3(BJ) 5.4% on 14, CCSD(T) 1.2% on 14.", "On 16 measured thresholds of dissociative ionisation (of halomethanes, three hydrides and three carbonyls), ωB97M-V is off by a mean of 0.25 eV (2.1%), which passes the limit of 3% that was set beforehand, as do its trends. It had no case like this one, so this counts as unchecked.", "Vertical affinities and the other thresholds have no check of their own."], "check_of_the_search": "120 of these molecules, of up to 25 atoms, were drawn at random and calculated again from other starts, with twice the search. Of 63 main-group ones, 59 kept their ionisation energies and adiabatic affinity within 0.05 eV (about 0.5% of an ionisation energy), and in 1 a value changed by over 0.2 eV or only one search found the ion. Of 57 with a transition metal, 54 kept their ionisation energies and adiabatic affinity within 0.05 eV (about 0.5% of an ionisation energy), and in none a value changed by over 0.2 eV or only one search found the ion.", "check_in_a_second_code": "Psi4 1.11 repeated ωB97M-V's single points for 56 small molecules drawn at random, from its own first guess and with no search for the electronic state. Of 99 adiabatic ionisation energies and affinities, 88 agree within 0.02 eV (about 0.2% of an ionisation energy, or 1% of an affinity), and 9 differ by over 0.1 eV. In 8 of those Psi4's total energies are the higher, as they would be if it stopped in a higher state. The median difference is 0.3 meV. ", "doubts": ["Some of these results are doubtful; see the notes after them."], "ionisation": {"vertical_ionisation_energy": {"eV": {"ωB97M-V": 7.34, "PBE0-D3(BJ)": 7.32, "r²SCAN-D4": 7.44, "B2GP-PLYP-D3(BJ)": 7.68}, "agreement": "They agree on its sign, and span 0.36 eV (5% of ωB97M-V's).", "of_which_eV": {"spin–orbit": 0.0}}, "adiabatic_ionisation_energy": {"eV": {"ωB97M-V": 6.89, "PBE0-D3(BJ)": 7.14, "r²SCAN-D4": 7.68, "B2GP-PLYP-D3(BJ)": 7.21}, "agreement": "They agree on its sign, and span 0.79 eV (11% of ωB97M-V's).", "of_which_eV": {"zero-point": -0.07, "spin–orbit": 0.0}}, "the_ion's_relaxation_from_the_neutral's_structure_in_ωB97M-V_eV": -0.38, "the_orbital_that_is_emptied_in_ωB97M-V": {"percent_on": {"Co 3d": 89, "Co 4s": 8}, "rms_radius_Å": 0.9, "note": "One of the two states is a broken-symmetry singlet, which can make this orbital too local.", "without_that_electron_it_is_a": "doublet"}}, "attachment": {"vertical_electron_affinity": {"eV": {"ωB97M-V": 0.3, "PBE0-D3(BJ)": 0.41, "r²SCAN-D4": 0.58, "B2GP-PLYP-D3(BJ)": -0.54}, "agreement": "They disagree on its sign, and span 1.12 eV (373% of ωB97M-V's).", "of_which_eV": {"spin–orbit": 0.0}}, "adiabatic_electron_affinity": {"eV": {"ωB97M-V": 0.85, "PBE0-D3(BJ)": 0.83, "r²SCAN-D4": 0.77, "B2GP-PLYP-D3(BJ)": 0.13}, "agreement": "They agree on its sign, and span 0.72 eV (85% of ωB97M-V's).", "of_which_eV": {"zero-point": 0.06, "spin–orbit": 0.0}}, "anion's_vertical_detachment_energy": {"eV": {"ωB97M-V": 1.79, "PBE0-D3(BJ)": 1.77, "r²SCAN-D4": 1.74, "B2GP-PLYP-D3(BJ)": 1.44}, "agreement": "They agree on its sign, and span 0.35 eV (20% of ωB97M-V's).", "of_which_eV": {"spin–orbit": 0.0}}, "the_ion's_relaxation_from_the_neutral's_structure_in_ωB97M-V_eV": -0.49, "the_extra_electron's_orbital_in_the_relaxed_anion_in_ωB97M-V": {"percent_on": {"Co 3d": 50, "N 2p": 22, "O 2p": 13, "C 2p": 8}, "rms_radius_Å": 1.6, "note": "One of the two states is a broken-symmetry singlet, which can make this orbital too local.", "without_that_electron_it_is_a": "singlet"}}, "breaking": {"a_threshold_is": "The least energy that an electron has to bring, for two parts at rest in their lowest forms. An ion can appear later than that, since no barrier or rate of breaking is calculated, and attachment happens only at the molecule's resonances, which aren't calculated either. A negative threshold means that the step gives out energy. To break a bond into neutrals or an ion pair, an electron usually has to excite the molecule first, which can take several eV more than the energy given. Only the breaks that are listed were calculated, and another, such as one within a ligand or the loss of H2 or HX, may need less.", "breaks": [{"parts": [{"species": "Co(CO)(NO)", "name": "carbonyl(nitrosyl)cobalt", "spins": {"Co(CO)(NO)": "singlet", "Co(CO)(NO)⁺": "doublet", "Co(CO)(NO)⁻": "doublet"}, "in_ωB97M-V_eV": {"adiabatic ionisation energy": 7.19, "adiabatic electron affinity": 1.51}}, {"species": "MeC≡CMe", "name": "2-butyne", "spins": {"MeC≡CMe": "singlet", "MeC≡CMe⁺": "doublet"}, "in_ωB97M-V_eV": {"adiabatic ionisation energy": 9.22}, "notes": ["No form of MeC≡CMe⁻ was found that holds its electron and lies less than 1 eV above MeC≡CMe, in ωB97X-D3(BJ) and without zero-point energy."]}], "thresholds": [{"bond dissociation energy at 0 K": "Co(C2Me2)(CO)(NO) → Co(CO)(NO) + MeC≡CMe", "eV": {"ωB97M-V": 1.53, "PBE0-D3(BJ)": 1.72, "r²SCAN-D4": 2.18, "B2GP-PLYP-D3(BJ)": 1.6}, "agreement": "They agree on its sign, and span 0.65 eV (42% of ωB97M-V's).", "of_which_eV": {"zero-point": -0.08, "spin–orbit": 0.0}}, {"dissociative ionisation": "e⁻ + Co(C2Me2)(CO)(NO) → Co(CO)(NO)⁺ + MeC≡CMe + 2 e⁻", "eV": {"ωB97M-V": 8.73, "PBE0-D3(BJ)": 9.16, "r²SCAN-D4": 9.99, "B2GP-PLYP-D3(BJ)": 8.78}, "agreement": "They agree on its sign, and span 1.26 eV (14% of ωB97M-V's).", "of_which_eV": {"zero-point": -0.09, "spin–orbit": -0.01}, "dissociation_energy_of_Co(C2Me2)(CO)(NO)⁺_into_these_in_ωB97M-V_eV": 1.83}, {"dissociative ionisation": "e⁻ + Co(C2Me2)(CO)(NO) → Co(CO)(NO) + MeC≡CMe⁺ + 2 e⁻", "eV": {"ωB97M-V": 10.76, "PBE0-D3(BJ)": 10.83, "r²SCAN-D4": 11.16, "B2GP-PLYP-D3(BJ)": 10.95}, "agreement": "They agree on its sign, and span 0.40 eV (4% of ωB97M-V's).", "of_which_eV": {"zero-point": -0.19, "spin–orbit": 0.0}, "dissociation_energy_of_Co(C2Me2)(CO)(NO)⁺_into_these_in_ωB97M-V_eV": 3.86}, {"dissociative attachment": "e⁻ + Co(C2Me2)(CO)(NO) → Co(CO)(NO)⁻ + MeC≡CMe", "eV": {"ωB97M-V": 0.02, "PBE0-D3(BJ)": 0.19, "r²SCAN-D4": 0.64, "B2GP-PLYP-D3(BJ)": 0.27}, "agreement": "They leave its sign open, as one is within 0.05 eV of zero, and span 0.62 eV.", "of_which_eV": {"zero-point": -0.1, "spin–orbit": -0.01}, "dissociation_energy_of_Co(C2Me2)(CO)(NO)⁻_into_these_in_ωB97M-V_eV": 0.88}, {"ion pair": "e⁻ + Co(C2Me2)(CO)(NO) → Co(CO)(NO)⁻ + MeC≡CMe⁺ + e⁻", "eV": {"ωB97M-V": 9.25, "PBE0-D3(BJ)": 9.3, "r²SCAN-D4": 9.63, "B2GP-PLYP-D3(BJ)": 9.62}, "agreement": "They agree on its sign, and span 0.38 eV (4% of ωB97M-V's).", "of_which_eV": {"zero-point": -0.21, "spin–orbit": -0.01}}]}, {"parts": [{"species": "Co(C2Me2)(NO)", "name": "(2-butyne)(nitrosyl)cobalt", "spins": {"Co(C2Me2)(NO)": "singlet", "Co(C2Me2)(NO)⁺": "doublet", "Co(C2Me2)(NO)⁻": "doublet"}, "in_ωB97M-V_eV": {"adiabatic ionisation energy": 6.74, "adiabatic electron affinity": 0.95}}, {"species": "CO", "name": "carbon monoxide", "spins": {"CO": "singlet", "CO⁺": "doublet"}, "in_ωB97M-V_eV": {"adiabatic ionisation energy": 14.21}, "notes": ["No form of CO⁻ was found that holds its electron and lies less than 1 eV above CO, in ωB97X-D3(BJ) and without zero-point energy."]}], "thresholds": [{"bond dissociation energy at 0 K": "Co(C2Me2)(CO)(NO) → Co(C2Me2)(NO) + CO", "eV": {"ωB97M-V": 1.08, "PBE0-D3(BJ)": 1.4, "r²SCAN-D4": 2.06, "B2GP-PLYP-D3(BJ)": 1.66}, "agreement": "They agree on its sign, and span 0.98 eV (91% of ωB97M-V's).", "of_which_eV": {"zero-point": -0.12, "spin–orbit": 0.0}}, {"dissociative ionisation": "e⁻ + Co(C2Me2)(CO)(NO) → Co(C2Me2)(NO)⁺ + CO + 2 e⁻", "eV": {"ωB97M-V": 7.82, "PBE0-D3(BJ)": 8.2, "r²SCAN-D4": 8.9, "B2GP-PLYP-D3(BJ)": 8.63}, "agreement": "They agree on its sign, and span 1.08 eV (14% of ωB97M-V's).", "of_which_eV": {"zero-point": -0.13, "spin–orbit": 0.0}, "dissociation_energy_of_Co(C2Me2)(CO)(NO)⁺_into_these_in_ωB97M-V_eV": 0.92}, {"dissociative ionisation": "e⁻ + Co(C2Me2)(CO)(NO) → Co(C2Me2)(NO) + CO⁺ + 2 e⁻", "eV": {"ωB97M-V": 15.29, "PBE0-D3(BJ)": 15.38, "r²SCAN-D4": 15.89, "B2GP-PLYP-D3(BJ)": 15.68}, "agreement": "They agree on its sign, and span 0.60 eV (4% of ωB97M-V's).", "of_which_eV": {"zero-point": -0.11, "spin–orbit": 0.0}, "dissociation_energy_of_Co(C2Me2)(CO)(NO)⁺_into_these_in_ωB97M-V_eV": 8.4}, {"dissociative attachment": "e⁻ + Co(C2Me2)(CO)(NO) → Co(C2Me2)(NO)⁻ + CO", "eV": {"ωB97M-V": 0.13, "PBE0-D3(BJ)": 0.41, "r²SCAN-D4": 0.87, "B2GP-PLYP-D3(BJ)": 0.78}, "agreement": "They agree on its sign, and span 0.74 eV (569% of ωB97M-V's).", "of_which_eV": {"zero-point": -0.16, "spin–orbit": 0.0}, "dissociation_energy_of_Co(C2Me2)(CO)(NO)⁻_into_these_in_ωB97M-V_eV": 0.98}, {"ion pair": "e⁻ + Co(C2Me2)(CO)(NO) → Co(C2Me2)(NO)⁻ + CO⁺ + e⁻", "eV": {"ωB97M-V": 14.34, "PBE0-D3(BJ)": 14.39, "r²SCAN-D4": 14.71, "B2GP-PLYP-D3(BJ)": 14.8}, "agreement": "They agree on its sign, and span 0.46 eV (3% of ωB97M-V's).", "of_which_eV": {"zero-point": -0.15, "spin–orbit": 0.0}}]}, {"parts": [{"species": "Co(C2Me2)(CO)", "name": "(2-butyne)(carbonyl)cobalt", "spins": {"Co(C2Me2)(CO)": "doublet", "Co(C2Me2)(CO)⁺": "triplet", "Co(C2Me2)(CO)⁻": "triplet"}, "in_ωB97M-V_eV": {"adiabatic ionisation energy": 5.91, "adiabatic electron affinity": 0.64}}, {"species": "NO", "name": "nitric oxide", "spins": {"NO": "doublet", "NO⁺": "singlet", "NO⁻": "triplet"}, "in_ωB97M-V_eV": {"adiabatic ionisation energy": 9.35, "adiabatic electron affinity": 0.11}}], "thresholds": [{"bond dissociation energy at 0 K": "Co(C2Me2)(CO)(NO) → Co(C2Me2)(CO) + NO", "eV": {"ωB97M-V": 1.85, "PBE0-D3(BJ)": 2.11, "r²SCAN-D4": 2.7, "B2GP-PLYP-D3(BJ)": 2.35}, "agreement": "They agree on its sign, and span 0.85 eV (46% of ωB97M-V's).", "of_which_eV": {"zero-point": -0.1, "spin–orbit": -0.01}}, {"dissociative ionisation": "e⁻ + Co(C2Me2)(CO)(NO) → Co(C2Me2)(CO)⁺ + NO + 2 e⁻", "eV": {"ωB97M-V": 7.76, "PBE0-D3(BJ)": 8.22, "r²SCAN-D4": 9.32, "B2GP-PLYP-D3(BJ)": 7.76}, "agreement": "They agree on its sign, and span 1.56 eV (20% of ωB97M-V's).", "of_which_eV": {"zero-point": -0.12, "spin–orbit": -0.01}, "dissociation_energy_of_Co(C2Me2)(CO)(NO)⁺_into_these_in_ωB97M-V_eV": 0.87}, {"dissociative ionisation": "e⁻ + Co(C2Me2)(CO)(NO) → Co(C2Me2)(CO) + NO⁺ + 2 e⁻", "eV": {"ωB97M-V": 11.19, "PBE0-D3(BJ)": 11.68, "r²SCAN-D4": 12.29, "B2GP-PLYP-D3(BJ)": 11.69}, "agreement": "They agree on its sign, and span 1.10 eV (10% of ωB97M-V's).", "of_which_eV": {"zero-point": -0.07, "spin–orbit": 0.0}, "dissociation_energy_of_Co(C2Me2)(CO)(NO)⁺_into_these_in_ωB97M-V_eV": 4.3}, {"dissociative attachment": "e⁻ + Co(C2Me2)(CO)(NO) → Co(C2Me2)(CO)⁻ + NO", "eV": {"ωB97M-V": 1.21, "PBE0-D3(BJ)": 1.34, "r²SCAN-D4": 1.81, "B2GP-PLYP-D3(BJ)": 1.91}, "agreement": "They agree on its sign, and span 0.70 eV (58% of ωB97M-V's).", "of_which_eV": {"zero-point": -0.13, "spin–orbit": -0.01}, "dissociation_energy_of_Co(C2Me2)(CO)(NO)⁻_into_these_in_ωB97M-V_eV": 2.06}, {"dissociative attachment": "e⁻ + Co(C2Me2)(CO)(NO) → Co(C2Me2)(CO) + NO⁻", "eV": {"ωB97M-V": 1.74, "PBE0-D3(BJ)": 1.91, "r²SCAN-D4": 2.4, "B2GP-PLYP-D3(BJ)": 2.29}, "agreement": "They agree on its sign, and span 0.66 eV (38% of ωB97M-V's).", "of_which_eV": {"zero-point": -0.13, "spin–orbit": 0.0}, "dissociation_energy_of_Co(C2Me2)(CO)(NO)⁻_into_these_in_ωB97M-V_eV": 2.59}, {"ion pair": "e⁻ + Co(C2Me2)(CO)(NO) → Co(C2Me2)(CO)⁺ + NO⁻ + e⁻", "eV": {"ωB97M-V": 7.65, "PBE0-D3(BJ)": 8.02, "r²SCAN-D4": 9.02, "B2GP-PLYP-D3(BJ)": 7.7}, "agreement": "They agree on its sign, and span 1.37 eV (18% of ωB97M-V's).", "of_which_eV": {"zero-point": -0.16, "spin–orbit": -0.01}}]}], "notes": ["In ωB97M-V the lowest dissociative ionisation here is e⁻ + Co(C2Me2)(CO)(NO) → Co(C2Me2)(CO)⁺ + NO + 2 e⁻, at 7.76 eV. Another is lower in PBE0-D3(BJ) and r²SCAN-D4.", "In ωB97M-V the lowest dissociative attachment here is e⁻ + Co(C2Me2)(CO)(NO) → Co(CO)(NO)⁻ + MeC≡CMe, at 0.02 eV. It's the lowest in the other methods too."]}, "structures": [{"species": "Co(C2Me2)(CO)(NO)", "spin": "singlet", "⟨S²⟩_in_ωB97M-V": 0.96, "in_ωB97X-D3(BJ)": {"parts": [{"part": "Co", "count": 1, "Hirshfeld_charge_e": 0.07, "Hirshfeld_spin": 1.12}, {"part": "C2Me2", "count": 1, "distances_Å": {"Co–C": [1.921, 1.955]}, "Hirshfeld_charge_e": 0.04, "Hirshfeld_spin": 0.01}, {"part": "CO", "count": 1, "distances_Å": {"Co–C": 1.818}, "Hirshfeld_charge_e": 0.02, "Hirshfeld_spin": -0.06}, {"part": "NO", "count": 1, "distances_Å": {"Co–N": 1.685}, "Hirshfeld_charge_e": -0.13, "Hirshfeld_spin": -1.07}], "angles_degrees": {"C–Co–C2Me2": [112], "C–Co–N": [115], "C2Me2–Co–N": [132]}, "zero_point_energy_eV": 2.792, "atoms_Å": "Co 0.000 0.000 0.000; C -1.756 -1.588 2.151; C -0.497 -1.160 1.493; C 0.762 -1.141 1.345; C 2.156 -1.518 1.679; H -2.420 -2.092 1.432; H -1.550 -2.281 2.980; H -2.301 -0.719 2.550; H 2.745 -0.624 1.933; H 2.186 -2.215 2.531; H 2.642 -1.995 0.814; C -1.723 0.435 -0.382; O -2.814 0.683 -0.597; N 1.161 0.707 -0.995; O 1.948 1.204 -1.694"}}, {"species": "Co(C2Me2)(CO)(NO)⁺", "spin": "doublet", "⟨S²⟩_in_ωB97M-V": 1.62, "starts_relaxed": {"by the learned potential": 24, "by DFT": 3}, "in_ωB97X-D3(BJ)": {"parts": [{"part": "Co", "count": 1, "Hirshfeld_charge_e": 0.29, "Hirshfeld_spin": 1.84}, {"part": "C2Me2", "count": 1, "distances_Å": {"Co–C": [2.096, 2.122]}, "Hirshfeld_charge_e": 0.38, "Hirshfeld_spin": 0.06}, {"part": "CO", "count": 1, "distances_Å": {"Co–C": 1.977}, "Hirshfeld_charge_e": 0.21, "Hirshfeld_spin": 0.0}, {"part": "NO", "count": 1, "distances_Å": {"Co–N": 1.819}, "Hirshfeld_charge_e": 0.12, "Hirshfeld_spin": -0.91}], "angles_degrees": {"C–Co–C2Me2": [129], "C–Co–N": [102], "C2Me2–Co–N": [128]}, "zero_point_energy_eV": 2.725, "atoms_Å": "Co 0.000 0.000 0.000; C -1.464 -1.022 2.506; C -0.286 -1.265 1.646; C 0.747 -1.657 1.094; C 1.990 -2.318 0.650; H -2.385 -1.358 2.008; H -1.341 -1.594 3.437; H -1.566 0.041 2.769; H 2.851 -1.640 0.745; H 2.165 -3.196 1.291; H 1.914 -2.659 -0.392; C -1.439 0.258 -1.332; O -2.264 0.368 -2.085; N 1.204 1.274 -0.486; O 1.592 2.340 -0.381"}}, {"species": "Co(C2Me2)(CO)(NO)⁻", "spin": "doublet", "⟨S²⟩_in_ωB97M-V": 1.59, "starts_relaxed": {"by the learned potential": 24, "by DFT": 3}, "in_ωB97X-D3(BJ)": {"parts": [{"part": "Co", "count": 1, "Hirshfeld_charge_e": -0.01, "Hirshfeld_spin": -0.87}, {"part": "C2Me2", "count": 1, "distances_Å": {"Co–C": [1.875, 1.884]}, "Hirshfeld_charge_e": -0.34, "Hirshfeld_spin": 0.05}, {"part": "CO", "count": 1, "distances_Å": {"Co–C": 1.762}, "Hirshfeld_charge_e": -0.22, "Hirshfeld_spin": 0.19}, {"part": "NO", "count": 1, "distances_Å": {"Co–N": 1.858}, "Hirshfeld_charge_e": -0.44, "Hirshfeld_spin": 1.62}], "angles_degrees": {"C–Co–C2Me2": [125], "C–Co–N": [110], "C2Me2–Co–N": [126]}, "zero_point_energy_eV": 2.734, "atoms_Å": "Co 0.000 0.000 0.000; C -1.430 -1.713 2.331; C -0.365 -1.125 1.467; C 0.913 -1.062 1.247; C 2.260 -1.521 1.684; H -2.154 -2.288 1.729; H -1.018 -2.388 3.106; H -2.003 -0.920 2.840; H 2.884 -0.655 1.961; H 2.225 -2.218 2.543; H 2.783 -2.017 0.850; C -1.585 0.555 -0.534; O -2.700 0.815 -0.741; N 1.316 0.747 -1.078; O 2.532 0.720 -1.164"}}], "notes_on_the_results": {"doubts": ["ωB97M-V lies 0.49 eV outside the other functionals' range for e⁻ + Co(C2Me2)(CO)(NO) → Co(C2Me2)(CO) + NO⁺ + 2 e⁻ (and over 0.3 eV for 2 more thresholds), so the main value is unsure. In smaller compounds of transition metals where it did so, CCSD(T) usually lay towards the others.", "The double hybrid lies 0.84 eV outside the other functionals' range for the vertical electron affinity (and over 0.6 eV for the adiabatic electron affinity). Either side may be wrong, as where one determinant describes a species badly.", "In ωB97M-V, Co(C2Me2)(CO)(NO) is a mixture of spins (⟨S²⟩ is 0.96, against 0.00 for a pure singlet), and no energy is corrected for that.", "In ωB97M-V, Co(C2Me2)(CO)(NO)⁺ is a mixture of spins (⟨S²⟩ is 1.62, against 0.75 for a pure doublet), and no energy is corrected for that.", "In ωB97M-V, Co(C2Me2)(CO)(NO)⁻ is a mixture of spins (⟨S²⟩ is 1.59, against 0.75 for a pure doublet), and no energy is corrected for that.", "In ωB97M-V, Co(CO)(NO) is a mixture of spins (⟨S²⟩ is 1.46, against 0.00 for a pure singlet), and no energy is corrected for that.", "In ωB97M-V, Co(CO)(NO)⁺ is a mixture of spins (⟨S²⟩ is 1.59, against 0.75 for a pure doublet), and no energy is corrected for that.", "In ωB97M-V, Co(CO)(NO)⁻ is a mixture of spins (⟨S²⟩ is 2.07, against 0.75 for a pure doublet), and no energy is corrected for that.", "In ωB97M-V, Co(C2Me2)(NO) is a mixture of spins (⟨S²⟩ is 1.75, against 0.00 for a pure singlet), and no energy is corrected for that.", "The methods disagree on the spin of Co(C2Me2)(NO)⁺: the quartet is lower in B2GP-PLYP-D3(BJ), by up to 0.51 eV. The relaxed Co(C2Me2)(NO)⁺ is taken as the doublet in every method.", "In ωB97M-V, Co(C2Me2)(NO)⁺ is a mixture of spins (⟨S²⟩ is 1.65, against 0.75 for a pure doublet), and no energy is corrected for that.", "In ωB97M-V, Co(C2Me2)(NO)⁻ is a mixture of spins (⟨S²⟩ is 1.89, against 0.75 for a pure doublet), and no energy is corrected for that.", "In the reference determinant of B2GP-PLYP-D3(BJ), Co(C2Me2)(CO) is a mixture of spins (⟨S²⟩ is 1.71, against 0.75 for a pure doublet), which makes B2GP-PLYP-D3(BJ) less sure.", "In B2GP-PLYP-D3(BJ), Co(C2Me2)(CO) slid away from the electronic state that it started in.", "The methods disagree on the spin of Co(C2Me2)(CO)⁻: the singlet is lower in B2GP-PLYP-D3(BJ), by up to 0.95 eV. The relaxed Co(C2Me2)(CO)⁻ is taken as the triplet in every method.", "In the reference determinant of B2GP-PLYP-D3(BJ), Co(C2Me2)(CO)⁻ is a mixture of spins (⟨S²⟩ is 2.80, against 2.00 for a pure triplet), which makes B2GP-PLYP-D3(BJ) less sure.", "In ωB97M-V, Co(C2Me2)(CO)(NO)⁺ at the neutral's structure is a mixture of spins (⟨S²⟩ is 1.34, against 0.75 for a pure doublet), and no energy is corrected for that.", "In the reference determinant of B2GP-PLYP-D3(BJ), Co(C2Me2)(CO)(NO)⁻ at the neutral's structure is a mixture of spins (⟨S²⟩ is 2.48, against 0.75 for a pure doublet), which makes B2GP-PLYP-D3(BJ) less sure.", "In B2GP-PLYP-D3(BJ), Co(C2Me2)(CO)(NO)⁻ at the neutral's structure slid away from the electronic state that it started in.", "In ωB97M-V, Co(C2Me2)(CO)(NO) at the anion's structure is a mixture of spins (⟨S²⟩ is 1.40, against 0.00 for a pure singlet), and no energy is corrected for that.", "In r²SCAN-D4 the adiabatic ionisation energy is above the vertical one, by up to 0.30 eV in electronic energy, which a method's own lowest structures and states couldn't give. These are single points on ωB97X-D3(BJ)'s, so at least one of the two values is poor there."]}, "run_times": ["ωB97X-D3(BJ) relaxations of a neutral species, with its vibrations, and its single points in four functionals and with spin–orbit coupling, and its ions at that structure, its Hartree–Fock orbitals and its dipole in small fields, in PySCF, 3 runs (13 to 15 atoms): 1,866 to 2,125 s each on 8 vCPUs (AMD EPYC).", "search over the ions' shapes, conformers and spins, with the learned potential OrbMol-v2, 5 runs (5 to 15 atoms): 32 to 75 s each on 4 vCPUs (AMD EPYC).", "ωB97X-D3(BJ) relaxations of a cation, with its vibrations, and its single points in four functionals and with spin–orbit coupling, in PySCF, 3 runs (13 to 15 atoms): 1,321 to 1,586 s each on 8 vCPUs (AMD EPYC).", "ωB97X-D3(BJ) relaxations of an anion, with its vibrations, and its single points in four functionals and with spin–orbit coupling, in PySCF, 3 runs (13 to 15 atoms): 1,344 to 3,383 s each on 8 vCPUs (AMD EPYC, Intel Xeon).", "search over shapes, conformers and spins, with the learned potential OrbMol-v2, 3 runs (5 to 13 atoms): 18 to 60 s each on 4 vCPUs (AMD EPYC).", "ωB97X-D3(BJ) relaxations of a neutral species, with its vibrations, and its single points in four functionals and with spin–orbit coupling, and its ions at that structure, its Hartree–Fock orbitals and its dipole in small fields, in PySCF, 4 runs (2 to 10 atoms): 21 to 884 s each on 4 vCPUs (AMD EPYC).", "ωB97X-D3(BJ) relaxations of a cation, with its vibrations, and its single points in four functionals and with spin–orbit coupling, in PySCF, 4 runs (2 to 10 atoms): 20 to 1,340 s each on 4 vCPUs (AMD EPYC).", "ωB97X-D3(BJ) relaxations of an anion, with its vibrations, and its single points in four functionals and with spin–orbit coupling, in PySCF, 2 runs (2 to 5 atoms): 55 to 1,011 s each on 4 vCPUs (AMD EPYC).", "ωB97X-D3(BJ) relaxations of an anion, in PySCF, 2 runs (2 to 10 atoms): 14 to 78 s each on 4 vCPUs (AMD EPYC).", "a repeat of two charges' ωB97M-V single points, for the orbital between them, in PySCF, 3 runs (15 atoms): 276 to 361 s each on 8 vCPUs (AMD EPYC, Intel Xeon)."]}